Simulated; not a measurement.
{"formula": "MgPdZn2Ga", "space_group": "Cmcm", "property": "orbital make-up of the electronic states", "method": {"name": "r²SCAN, with Löwdin's projections of the states", "program": "our DFT code", "known_error": "In our tests on 61 crystals, our DFT code and VASP agreed within 0.05 eV on a centre and 1 point on a share nine times in ten, but another choice of orbitals often changes a share by 10 to 60% of itself, and typically moves a centre by 0.1 eV, or by 0.3 for an early metal's d and 0.7 for a metal's p."}, "notes": ["Our DFT code projects the states on free atoms' orbitals, made orthogonal by Löwdin's method, and our own script averages over energy, so counts and shares are approximate.", "A shell's centre is the mean energy of the middle 80% of its filled states, over all its element's atoms, and its marks are the means around their 10% and 90% points. Its count includes its share of the bonds, so a formally empty shell has one too.", "In our tests against measurement (in arXiv:1505.05245 and arXiv:2007.11150), r²SCAN put the d states of Zn and Cd 1.6 to 3.2 eV too high.", "Energies are from the Fermi level, and states are counted down to −12 eV, or −17 for Zn 3d, Ga 4s and Ga 4p. A shell may have gaps between its marks, so its centre is a mean and needn't be a level. Weight in a distant band can pull a mark far out, and the centre too.", "Densities of states are of both spins, and are converged to about 5%, except beside narrow peaks and in dips. Those at the Fermi level are averaged over about 0.1 eV, so beside a steep edge they take in its tail."], "caution": "Some of these results are doubtful; see the notes after them.", "structure": {"cell": {"a": 4.295, "b": 9.413, "c": 7.922}, "sites": [["Mg", "4c", 0, 0.4439, 0.25], ["Pd", "4c", 0, 0.1566, 0.25], ["Zn", "8f", 0, 0.2844, 0.5762], ["Ga", "4a", 0, 0, 0]], "relaxed_in": "r²SCAN", "starting_structure": "a calculated one from the Alexandria database"}, "values": {"filled_shells": {"Pd 4d": {"electrons_per_atom": 9.5, "centre_eV": -3.99, "lower_mark_eV": -5.6, "upper_mark_eV": -2.5}, "Zn 3d": {"electrons_per_atom": 10.0, "centre_eV": -7.78, "lower_mark_eV": -8.2, "upper_mark_eV": -7.3}, "Ga 4s": {"electrons_per_atom": 1.5, "centre_eV": -6.68, "lower_mark_eV": -9.3, "upper_mark_eV": -2.1}, "Ga 4p": {"electrons_per_atom": 3.1, "centre_eV": -3.25, "lower_mark_eV": -7.2, "upper_mark_eV": -0.6}}, "states_at_the_fermi_level_per_eV_per_atom": 0.23, "mean_states_per_eV_per_atom_in_ranges_from_the_fermi_level": {"−1.5 to 0 eV": 0.31, "−0.3 to 0 eV": 0.26, "0 to 0.3 eV": 0.23, "0 to 1.5 eV": 0.26}, "shares_at_the_fermi_level_percent": {"Ga 4p": 40, "Pd 4d": 11, "Ga 4s": 5, "Zn 3d": 1, "the rest": 43}, "states_at_the_fermi_level_per_eV_per_atom_of_its_element": {"Pd 4d": 0.12, "Zn 3d": 0.006, "Ga 4s": 0.054, "Ga 4p": 0.46}}, "ground_state": {"method": "r²SCAN", "program": "our DFT code", "energy_above_hull_meV_per_atom": 32, "magnetic_order": "none"}, "notes_on_the_results": {"notes": ["Within 1.5 eV of the Fermi level the density of states, per eV and atom and averaged over about 0.1 eV, is highest (0.37) at the lower end of that range. Within 1.5 eV of the Fermi level it is lowest (0.22) at +0.10 eV.", "The rest of the states lies in shells that aren't named, such as most elements' outer s, or in no orbital, as between the atoms. At the Fermi level it is so large that the named shells are a poor description. Most metals' empty p shells aren't projected on, so their neighbours' counts and shares take in part of that weight."]}, "run_times": {"this_property": ["Our DFT code, r²SCAN single point with density of states (10 atoms, 405 k-points, 2,601-point k-mesh for the density of states): 30 s on 16 vCPUs (AMD EPYC)."]}}